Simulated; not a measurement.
{"formula": "Rb3Pb2SnCl9", "space_group": "P-3m1", "property": "electric field gradients and quadrupole couplings", "method": {"name": "r²SCAN+rVV10", "program": "dft", "known_error": "In our tests on 74 crystals, 83 quadrupole couplings of various elements lay typically 10% from the measured ones, and within 25% four times in five, though small ones can be far off."}, "notes": ["The gradients are for atoms at rest. Vzz is the tensor's principal value of largest size. A coupling is the size of eQVzz/h, for the isotope's tabulated quadrupole moment Q (Stone, IAEA, INDC(NDS)-0833, 2021). A site's number counts its element's sites in the structure's order.", "Spin–orbit coupling is left out, which can move the gradients at and beside Pb and Sn. In our tests it moved some heavy elements' by next to nothing, and Bi's in Bi₂Se₃ by over half.", "We haven't compared a gradient at Pb with measurement, so the known error doesn't cover it.", "The remaining notes are on the crystal's structure and ground state.", "Without spin–orbit coupling, the gap in r²SCAN+rVV10 of a compound of Pb, Bi or Po can be far wider than the real one, as it is in PbTe and Bi₂Te₃.", "With spin–orbit coupling a gap in r²SCAN+rVV10 is usually too narrow, so it needn't be nearer the real one than the gap without."], "caution": "The crystal's structure or ground state is in some doubt; see the notes after the results.", "values": {"sites": {"Rb1": {"Vzz_1e21_V_per_m2": -0.79, "asymmetry": 0.0, "isotope": "87Rb", "quadrupole_coupling_size_MHz": 2.56, "highest_NQR_line_MHz": 1.28}, "Rb2": {"Vzz_1e21_V_per_m2": -0.013, "asymmetry": 0.0, "isotope": "87Rb", "quadrupole_coupling_size_MHz": 0.041, "highest_NQR_line_MHz": 0.02}, "Pb": {"Vzz_1e21_V_per_m2": 2.21, "asymmetry": 0.0}, "Sn": {"Vzz_1e21_V_per_m2": -1.61, "asymmetry": 0.0}, "Cl1": {"Vzz_1e21_V_per_m2": 6.79, "asymmetry": 0.13, "Vzz_axis": "towards a neighbouring Pb", "isotope": "35Cl", "quadrupole_coupling_size_MHz": 13.4, "highest_NQR_line_MHz": 6.73}, "Cl2": {"Vzz_1e21_V_per_m2": 8.73, "asymmetry": 0.06, "Vzz_axis": "along its bonds to Pb and Sn", "isotope": "35Cl", "quadrupole_coupling_size_MHz": 17.2, "highest_NQR_line_MHz": 8.63}}}, "structure": {"cell": {"a": 7.867, "c": 9.748}, "sites": [["Rb", "1a", 0, 0, 0], ["Rb", "2d", "1/3", "2/3", 0.2848], ["Pb", "2d", "1/3", "2/3", 0.8252], ["Sn", "1b", 0, 0, 0.5], ["Cl", "3e", 0.5, 0, 0], ["Cl", "6i", 0.1595, 0.8405, 0.6743]], "relaxed_in": "r²SCAN+rVV10", "starting_structure": "a calculated one from the Alexandria database"}, "ground_state": {"method": "r²SCAN+rVV10", "program": "dft", "energy_above_hull_meV_per_atom": 87, "magnetic_order": "none"}, "notes_on_the_results": {"notes": ["By Löwdin's projections, Cl1's p orbital along the axis of Vzz holds 1.73 electrons, and the two across it 1.93 each on average; Cl2's p orbital along the axis of Vzz holds 1.69 electrons, and the two across it 1.93 each on average. These counts move charge from anions to cations, so they compare only between sites with like neighbours, and to about 0.03 electron. In our tests such counts followed large changes of a gradient, but not always those of about 10%.", "The remaining notes are on the crystal's structure and ground state.", "The crystal's relaxation moved far from the starting structure."]}, "run_times": {"this_property": ["r²SCAN+rVV10 single point with electric field gradients (15 atoms, 100 k-points): 36 s on 4 vCPUs (Intel Xeon).", "r²SCAN+rVV10 single point (15 atoms, 100 k-points): 43 s on 4 vCPUs (Intel Xeon).", "Together these used 5.3 vCPU-minutes."]}}